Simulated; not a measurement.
{"formula": "Rb2ScSi4O10F", "space_group": "P2_1/m", "property": "Bader charges", "method": {"name": "r²SCAN, with Bader's analysis of the density", "program": "our DFT code", "known_error": "In our tests on over 100 crystals, our DFT code's and VASP's mean charges of an element differed by 0.01 e in the median, and by about 0.3 e at most, in perchlorates, where our DFT code's match a calculation with all the electrons."}, "notes": ["Sites are numbered by element in the order of the structure's list, and are given only where an element's atoms differ by 0.05 e or more.", "A Bader charge is not an oxidation state: in a salt it's usually smaller, and in an alloy it also counts how the atoms share the space.", "Our own script averages the atoms' charges, and gives any maximum of the density on a bond between two like atoms of a non-metal or metalloid to those atoms.", "The remaining notes are on the crystal's structure and ground state.", "The gap in r²SCAN is typically 20 to 30% too narrow, by our tests."], "structure": {"cell": {"a": 11.519, "b": 8.404, "c": 11.715, "beta": 111.16}, "sites": [["Rb", "2e", 0.0114, 0.25, 0.0296], ["Rb", "2e", 0.4439, 0.25, 0.0529], ["Rb", "2e", 0.5299, 0.25, 0.4662], ["Rb", "2e", 0.9201, 0.25, 0.4186], ["Sc", "4f", 0.2941, 0.5036, 0.2093], ["Si", "4f", 0.0196, 0.5666, 0.2527], ["Si", "4f", 0.2276, 0.0624, 0.4621], ["Si", "4f", 0.2451, 0.5631, 0.891], ["Si", "4f", 0.3898, 0.0604, 0.7284], ["O", "2e", 0.0293, 0.25, 0.758], ["O", "2e", 0.1923, 0.25, 0.4644], ["O", "2e", 0.4015, 0.25, 0.712], ["O", "2e", 0.719, 0.25, 0.1151], ["O", "4f", 0.0922, 0.5276, 0.399], ["O", "4f", 0.1039, 0.5299, 0.1752], ["O", "4f", 0.1045, 0.5457, 0.7887], ["O", "4f", 0.2552, 0.5047, 0.0222], ["O", "4f", 0.2786, 0.5038, 0.6035], ["O", "4f", 0.3212, 0.025, 0.3948], ["O", "4f", 0.3423, 0.0331, 0.843], ["O", "4f", 0.4831, 0.0286, 0.2504], ["F", "2e", 0.2747, 0.25, 0.1925], ["F", "2e", 0.6855, 0.25, 0.7726]], "relaxed_in": "r²SCAN", "starting_structure": "a measured one from the Crystallography Open Database"}, "values": {"mean_charges_e": {"Rb": 0.89, "Sc": 2.23, "Si": 3.34, "O": -1.65, "F": -0.81}, "charges_of_unlike_sites_e": {"O1": -1.7, "O2": -1.7, "O3": -1.7, "O4": -1.7, "O5": -1.69, "O6": -1.59, "O7": -1.7, "O8": -1.59, "O9": -1.69, "O10": -1.59, "O11": -1.7, "O12": -1.59}, "mean_basin_volumes_Å3": {"Rb": 25.4, "Sc": 8.4, "Si": 2.8, "O": 17.5, "F": 15.8}}, "ground_state": {"method": "r²SCAN", "program": "our DFT code", "energy_above_hull_meV_per_atom": 0, "magnetic_order": "none"}, "run_times": {"this_property": ["Our DFT code, r²SCAN single point with Bader charges (72 atoms, 48 k-points): 38 s on 16 vCPUs (AMD EPYC)."]}}